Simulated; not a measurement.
{"formula": "Sc2MnRh5B2", "space_group": "P4/mbm", "property": "electric field gradients and quadrupole couplings", "method": {"name": "r²SCAN", "program": "dft", "known_error": "In our tests on 74 crystals, none a known magnet or with a U, 83 quadrupole couplings lay typically 10% from the measured ones, but small ones can be far off, and in four salts with nearly degenerate d orbitals Fe's Mössbauer splittings were mostly 1.6 to 3 times too large."}, "notes": ["The gradients are for atoms at rest. Vzz is the tensor's principal value of largest size. A coupling is the size of eQVzz/h, for the isotope's tabulated quadrupole moment Q (Stone, IAEA, INDC(NDS)-0833, 2021). A site's number counts its element's sites in the structure's order.", "The gradients are those of the magnetic state, whose order, uneven filling of the orbitals or slight distortion can give a site a gradient or an asymmetry that the structure's symmetry forbids. Where it makes a site's atoms differ, the largest is given. An NQR line leaves out the hyperfine field of that order, which would split it.", "The remaining notes are on the crystal's structure and ground state.", "r²SCAN can give a metal moments that are too large, or that the real one lacks, and can choose the wrong order."], "caution": "Some of these results are doubtful; see the notes after them.", "structure": {"cell": {"a": 9.33, "c": 3.046}, "sites": [["Sc", "4g", 0.1757, 0.6757, 0], ["Mn", "2a", 0, 0, 0], ["Rh", "2c", 0, 0.5, 0.5], ["Rh", "8j", 0.0707, 0.2189, 0.5], ["B", "4g", 0.3752, 0.8752, 0]], "relaxed_in": "r²SCAN", "starting_structure": "a measured one from the Crystallography Open Database"}, "values": {"sites": {"Sc": {"Vzz_1e21_V_per_m2": 1.91, "asymmetry": 0.78, "isotope": "45Sc", "quadrupole_coupling_size_MHz": 10.2, "highest_NQR_line_MHz": 2.04}, "Mn": {"Vzz_1e21_V_per_m2": -0.2, "asymmetry": 0.0, "isotope": "55Mn", "quadrupole_coupling_size_MHz": 1.59, "highest_NQR_line_MHz": 0.478}, "Rh1": {"Vzz_1e21_V_per_m2": -8.68, "asymmetry": 0.37}, "Rh2": {"Vzz_1e21_V_per_m2": -3.49, "asymmetry": 0.11}, "B": {"Vzz_1e21_V_per_m2": 0.29, "asymmetry": 0.45, "Vzz_axis": "at right angles to c", "isotope": "11B", "quadrupole_coupling_size_MHz": 0.288, "highest_NQR_line_MHz": 0.149}}}, "ground_state": {"method": "r²SCAN", "program": "dft", "energy_above_hull_meV_per_atom": 0, "magnetic_order": "ferromagnetic", "kind_of_order_is_decided_in_this_method": false}, "notes_on_the_results": {"notes": ["By Löwdin's projections, B's p orbital along the axis of Vzz holds 0.87 electrons, and the two across it 0.88 each on average. These counts move charge from anions to cations, so they compare only between sites with like neighbours, and to about 0.03 electron. In our tests an imbalance of under 0.2 electron followed the gradient poorly.", "At Sc, Mn, Rh1 and Rh2, a coarser mesh of k-points may change the gradient by up to a quarter, or by 0.04 × 10²¹ V/m² where it is small.", "The remaining notes are on the crystal's structure and ground state.", "The magnetic order is undecided, since the lowest states are too close to rank with confidence."]}, "run_times": {"this_property": ["r²SCAN single point with electric field gradients, 2 runs (20 atoms, spin-polarised): 44 s (324 k-points) and 67 s (700 k-points) on 16 vCPUs (AMD EPYC).", "r²SCAN single point (20 atoms, 324 k-points, spin-polarised): 56 s on 16 vCPUs (AMD EPYC).", "Together these used 45 vCPU-minutes."]}}